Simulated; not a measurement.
{"formula": "AlCrO4", "space_group": "Cmmm", "property": "magnetocrystalline anisotropy and orbital moments", "method": {"name": "r²SCAN with spin–orbit coupling, by second variation with a local stand-in for r²SCAN's exchange–correlation kernel in the spins' response", "program": "dft", "known_error": "On 20 ferromagnetic metals in our tests, given their measured structures and orders, it had the measured easy direction for 15 and the anisotropy constant within a factor of two for 10, but another order can reverse its sign."}, "notes": ["The finest k-mesh has 5,488 points, with 43 empty bands and a smearing of 0.1 eV.", "An element's sites are numbered as they come in the structure.", "The remaining notes are on the crystal's structure and ground state.", "r²SCAN+U can choose the wrong magnetic order, or give one to a crystal that really has none."], "caution": "The crystal's structure or ground state is in some doubt; see the notes after the results.", "values": {"anisotropy_constant_MJ_per_m3": null}, "structure": {"cell": {"a": 6.098, "b": 6.255, "c": 2.857}, "sites": [["Al", "2a", 0, 0, 0], ["Cr", "2c", 0.5, 0, 0.5], ["O", "4h", 0.2024, 0, 0.5], ["O", "4i", 0, 0.3034, 0]], "relaxed_in": "r²SCAN+U (U = 1 eV on Cr)", "starting_structure": "a calculated one from the Alexandria database"}, "ground_state": {"method": "r²SCAN+U", "program": "dft", "energy_above_hull_meV_per_atom": 105, "magnetic_order": "ferromagnetic"}, "notes_on_the_results": {"notes": ["None of the figures below is given as a value, since it is an oxide or a halide that comes out as a metal, which is often false and then spoils the anisotropy.", "Spin–orbit coupling is added to the collinear state by second variation. In r²SCAN the spin moments within atomic spheres are Cr 1.10, O1 −0.10, O2 −0.06 μB. This calculation leaves out the U, so its moments and gap differ from the ground state's. The net spin moment gives μ₀M = 0.21 T.", "The easiest direction comes out as b. Spins along c cost 0.0275 meV per magnetic atom more, and along a, the hardest, 0.0478. The barrier between the first two is K = 0.081 MJ/m³, to within about 0.001 from the k-points and their smearing.", "Orbital moments within atomic spheres, in second variation, with the spins along b and then along c, and positive where parallel to the atom's spin: Cr −0.021 and −0.019; O2 0.002 and 0.002 μB.", "The remaining notes are on the crystal's structure and ground state.", "The crystal comes out as a metal with its U, which suits insulators: a U favours moments, and an order of charges or orbitals that would open a gap can be missed."]}, "run_times": {"this_property": ["r²SCAN single point with force-theorem magnetic anisotropy (6 atoms, 686 k-points, spin-polarised): 48 s on 4 vCPUs (Intel Xeon).", "r²SCAN single point with force-theorem magnetic anisotropy (6 atoms, 686 k-points, 5,488-point k-mesh for the non-self-consistent bands, spin-polarised): 54 s on 16 vCPUs (Intel Xeon).", "pymatgen, Ewald sums of magnetic dipoles: 1 s on 4 vCPUs (Intel Xeon).", "Together these used 18 vCPU-minutes."]}}